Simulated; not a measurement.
{"formula": "CrRu2Zn", "space_group": "P4/mmm", "property": "Mössbauer parameters", "of": {"nucleus": "99Ru"}, "method": {"name": "r²SCAN", "program": "dft", "known_error": "In our tests its isomer shifts missed 11 measured ones by 0.06 mm/s on average, of a range of 1.9."}, "notes": ["The parameters are for atoms at rest. Velocities are for the γ ray of 89.4 keV. The coupling is eQVzz, for the excited level's tabulated quadrupole moment Q of +231 mb (Stone, IAEA, INDC(NDS)-0833, 2021).", "The hyperfine field rests on the calculated magnetic order, leaves out its orbital and dipolar parts, which can be as large, and isn't given as a value. In our tests on two oxides, with parallel spins, it was 0.9 and 2.9 times the measured one.", "The isomer shift is against Ru metal, from the density at the nucleus by a straight line that is fitted to the measured shifts of 11 sites. Four of those are complex ions, which we calculated in salts of our own choice. We haven't compared this nucleus's calculated couplings with measured ones.", "The gradients are those of the magnetic state, whose order, uneven filling of the orbitals or slight distortion can give a site a gradient or an asymmetry that the structure's symmetry forbids.", "The remaining notes are on the crystal's structure and ground state.", "r²SCAN puts the magnetic metals Cr, Fe and Co too low in energy beside many of their compounds, so one that has been made can seem unstable, most of all where that element is among its competing phases.", "r²SCAN can give a metal moments that are too large, or that the real one lacks, and can choose the wrong order."], "caution": "The crystal's structure or ground state is in some doubt; see the notes after the results.", "values": {"sites": {"Ru": {"isomer_shift_mm_per_s": -0.19, "quadrupole_coupling_mm_per_s": 0.0, "Vzz_1e21_V_per_m2": 0.037, "asymmetry": 0, "Vzz_axis": "along c", "contact_hyperfine_field_T": null}}}, "structure": {"cell": {"a": 2.922, "c": 6.131}, "sites": [["Cr", "1a", 0, 0, 0], ["Ru", "2h", 0.5, 0.5, 0.2408], ["Zn", "1b", 0, 0, 0.5]], "relaxed_in": "r²SCAN", "starting_structure": "a calculated one from the Alexandria database"}, "ground_state": {"method": "r²SCAN", "program": "dft", "energy_above_hull_meV_per_atom": 83, "magnetic_order": "ferromagnetic", "kind_of_order_is_decided_in_this_method": false}, "notes_on_the_results": {"notes": ["At Ru the calculation gives a contact hyperfine field of −3.0 T, counted as positive along the crystal's net spin moment.", "By Löwdin's projections, Ru's d orbitals hold 7.50 electrons, and dxy + dx²−y² − (dxz + dyz)/2 − dz² is −0.01, with z along the axis of Vzz. These counts move charge from anions to cations, so they compare only between sites with like neighbours, and to about 0.03 electron. A positive imbalance makes Vzz more positive, but uneven p orbitals, which aren't counted, often outweigh it.", "The remaining notes are on the crystal's structure and ground state.", "The magnetic order is undecided, since the lowest states are too close to rank with confidence."]}, "run_times": {"this_property": ["r²SCAN single point with electric field gradients, 2 runs (4 atoms, spin-polarised): 35 s (7,200 k-points) and 2.9 min (18,772 k-points) on 16 vCPUs.", "r²SCAN single point (4 atoms, 4,096 k-points, spin-polarised): 75 s on 4 vCPUs (AMD EPYC).", "Together these used 60 vCPU-minutes."]}}